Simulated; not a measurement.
{"formula": "ZnSb", "space_group": "Imm2", "property": "optical response and colour of a metal", "method": {"name": "r²SCAN+rVV10", "program": "dft", "known_error": "In our tests on 21 metals, its reflectance near 633 nm missed the measured one by 4 percentage points in the median, but by 19 to 28 in copper, TiN and AuAl₂, and in an earlier test by 38 in VN."}, "notes": ["The spectrum is that of independent particles, without local fields or spin–orbit coupling. The free electrons' damping isn't calculated, but taken as 0.1 eV. The transitions between bands are smeared by 0.1 eV, and their lifetimes, which would smooth peaks and dips, are left out.", "The lowest plasmon is taken as the first energy at which ε₁ rises through zero with an ε₂ under 2, or under 5 if that zero is sharp. The strongest peak of energy loss can lie far higher. Over 8 eV ε₁ often grazes zero, so the plasmon can be many eV wide, and another zero could have counted. Its energy hasn't been tested against measurement."], "caution": "The crystal's structure or ground state is in some doubt; see the notes after the results.", "structure": {"cell": {"a": 3.196, "b": 4.476, "c": 7.091}, "sites": [["Zn", "2a", 0, 0, 0], ["Sb", "2b", 0, 0.5, 0.189]], "relaxed_in": "r²SCAN+rVV10", "starting_structure": "a calculated one from the Alexandria database"}, "values": {"unscreened_plasma_energy_of_free_electrons_eV": 5.3, "least_unscreened_plasma_energy_over_polarisations_eV": 1.91, "polarisation_of_plasmon_and_onset": "along a", "lowest_plasmon_eV": 13.52, "interband_onset_eV": null, "reflectance_percent": {"450 nm": 39, "550 nm": 42, "633 nm": 50, "650 nm": 51}, "permittivity_at_633_nm": {"ε1": 4.6, "ε2": 5.3}, "dip_in_reflectance": {"wavelength_nm": 440, "reflectance_percent": 38}, "interband_ε2": {"0.5 eV": 9.0, "0.75 eV": 11, "1 eV": 9.4, "1.25 eV": 6.4, "1.5 eV": 6.4, "2 eV": 5.0, "3 eV": 10, "5 eV": 7.4}, "colour_CIELAB": {"L*": 72, "a*": 4, "b*": 5, "C*": 6}, "sunlight_absorbed_by_an_opaque_piece_percent": 50, "daylight_through_a_10_nm_film_percent": 40, "width_of_hyperbolic_range_eV": 1.54, "absorption_of_a_small_sphere_in_water_um2_per_um3": {"400 to 700 nm": 13, "700 to 1350 nm": 3.6}, "mean_interband_ε2_from_800_to_2500_nm": 8.4}, "ground_state": {"method": "r²SCAN+rVV10", "program": "dft", "energy_above_hull_meV_per_atom": 39, "magnetic_order": "none"}, "notes_on_the_results": {"notes": ["A reflectance is a flat surface's at normal incidence, and the colour is that of its mirror reflection in daylight. They and ε are means over polarisations. The film is free-standing, and the sunlight is AM1.5G. The sphere is far smaller than the wavelength, and a value for a range is a mean over photon energy. The dip is the lowest clear local minimum from 390 to 750 nm, and its place is only rough.", "The crystal is so anisotropic that the film is calculated from the whole tensor of ε, and not from its mean. The film's value is the daylight that passes through flat grains which are much wider than the wavelength, averaged over all their orientations, for unpolarised light that falls face on. A single crystal 10 nm thick would pass 32 to 48%, depending on its orientation. A film whose grains are far smaller than its thickness would pass 41%, by Bruggeman's effective medium. We haven't tested either model of the grains against a measured film, and grains of a size between them can give a value outside both.", "The free electrons' plasma energy is 5.30 eV (8.4 along a, 3.2 along b and 1.9 along c). The plasmon is given for light polarised along a, where the crystal conducts best. That polarisation's ε₁ first rises through zero at 2.80 eV, but with an ε₂ of 8.1 that is too damped to count as a plasmon. The lowest zero that is sharp, or has little loss, is the plasmon at 13.52 eV.", "Up to 8 eV, the mean ε₂ of the transitions between bands has local peaks of 13 at 0.8 eV and 29 at 3.7 eV. For light polarised along a, the ε₂ of the transitions between bands is already over 1 at 0.3 eV, the lowest energy that is looked at, so no onset is given. A clear window, in which it stays under 1 just above the plasmon, is looked for only where the plasmon lies under 5 eV.", "At 633 nm, by axis, ε is −11 + 4.4i along a, 8.4 + 6.6i along b and 16 + 5.0i along c. Depending on the polarisation, it reflects 82% along a, 31% along b and 38% along c, a contrast of 51 points.", "Between 0.5 and 5 eV, a small sphere of it in water absorbs with its most prominent peak at 2.63 eV, where its cross-section for each volume is 16 μm² per μm³ and ε is −2.0 + 7.8i for the polarisation that absorbs most. By 5 eV that cross-section has risen further, to 67. The sphere's plasmon needs ε₁ near −3.5 and a small ε₂.", "From 0.58 eV to 2.12 eV the crystal is hyperbolic: ε₁ is negative for one polarisation and positive for another, and in both larger in size than ε₂. The loss matters least at 1.39 eV, where ε is −35 + 10i along a, 7.6 + 7.8i along b and 16 + 4.6i along c. Its lower end is set by the positive ε₁, and just beyond it ε is 4.5 + 4.5i along c. Its upper end is set by the negative ε₁, and just beyond it ε is −5.4 + 5.6i along a.", "The remaining notes are on the crystal's structure and ground state.", "The crystal lies 39 meV per atom above another structure of this formula, a measured one (COD 9008882) in space group Pbca."]}, "run_times": {"this_property": ["r²SCAN+rVV10 single point with independent-particle optics (2 atoms, 1,080 k-points, 29 bands, k·p interpolation between the k-points): 36 s on 4 vCPUs (Intel Xeon)."]}}